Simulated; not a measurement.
{"formula": "Ti3Te3S", "space_group": "P2_1/m", "property": "magnetic ground state among collinear orders", "method": {"name": "r²SCAN", "program": "dft", "known_error": "On metals with no moment on V to Ni or in an f shell in our tests, it told rightly whether a magnet has a net moment or is an antiferromagnet in 4 of 7, gave moments to 7 of 18 that have no magnetic order, and made weak magnets' moments several times too large. Its competing phases and elements may have used any of our builds. Put on one zero, their energies agreed within 0.13 meV per atom in nine of ten, but about one magnetic run in fifty ended in another state."}, "notes": ["The moments are spins alone, and a site's is that within a sphere whose radius is about 0.4 of its atom's shortest bond.", "A label such as Ti1 counts that element's sites, in the structure's order.", "The values with spin–orbit coupling rest on a further run, with no atom moved and the spins started along c. All the others leave it out.", "The polarisation is averaged over about 0.1 eV.", "Without a U, r²SCAN can turn an insulating sulfide or selenide with moments into a metal, as r²SCAN did GaV₄S₈ in our tests, though most such metals had no gap in HSE06 either.", "r²SCAN can give a metal moments that are too large, or that the real one lacks, and can choose the wrong order."], "caution": "Some of these results are doubtful; see the notes after them.", "values": {"magnetic_order": "ferrimagnetic", "kind_of_order_is_decided_in_this_method": false, "net_moment_μB_per_formula_unit": 0.97, "magnetisation_T": 0.072, "site_moments_μB": {"Ti1": -0.4, "Ti2": 0.52, "Ti3": 0.64, "Te2": -0.05}, "spin_polarisation_at_fermi_level_percent": 25, "with_spin_orbit": {"sizes_of_spin_moments_μB": {"Ti": {"from": 0.42, "to": 0.65}}, "net_spin_moment_μB_per_formula_unit": 0.96}, "without_it_on_the_same_k_points": {"sizes_of_spin_moments_μB": {"Ti": {"from": 0.41, "to": 0.64}}, "net_spin_moment_μB_per_formula_unit": 0.98}, "list_of_orders": [{"order": "the ground state's order (spins opposed in all of the Ti1–Ti3 pairs at 3.16 Å, none of the Ti2–Ti3 pairs at 3.24 Å, none of the Ti3–Ti3 pairs at 4.49 Å, none of the Ti2–Ti2 pairs at 4.53 Å, all of the Ti1–Ti2 pairs at 4.85 Å, all of the Ti1–Ti3 pairs at 4.89 Å, all at 5.94 Å and all of the Ti1–Ti2 pairs at 6.03 Å)", "energy_meV_per_magnetic_atom": 0}, {"order": "spins opposed in all of the Ti1–Ti3 pairs at 3.16 Å, none of the Ti2–Ti3 pairs at 3.24 Å, all of the Ti3–Ti3 pairs at 4.49 Å, none of the Ti2–Ti2 pairs at 4.53 Å, all of the Ti1–Ti2 pairs at 4.85 Å, all of the Ti1–Ti3 pairs at 4.89 Å, none at 5.94 Å and all of the Ti1–Ti2 pairs at 6.03 Å", "energy_meV_per_magnetic_atom": 0.3}, {"order": "spins opposed in all of the Ti1–Ti3 pairs at 3.16 Å, none of the Ti2–Ti3 pairs at 3.24 Å, all of the Ti3–Ti3 pairs at 4.49 Å, all of the Ti2–Ti2 pairs at 4.53 Å, all of the Ti1–Ti2 pairs at 4.85 Å, all of the Ti1–Ti3 pairs at 4.89 Å, none at 5.94 Å and none of the Ti1–Ti2 pairs at 6.03 Å", "energy_meV_per_magnetic_atom": 1.2}]}, "structure": {"cell": {"a": 7.746, "b": 3.745, "c": 10.867, "beta": 90.38}, "sites": [["Ti", "2e", 0.0945, 0.25, 0.3884], ["Ti", "2e", 0.1284, 0.25, 0.8348], ["Ti", "2e", 0.6897, 0.25, 0.37], ["Te", "2e", 0.1287, 0.25, 0.1269], ["Te", "2e", 0.6196, 0.25, 0.1261], ["Te", "2e", 0.622, 0.25, 0.6207], ["S", "2e", 0.1124, 0.25, 0.6145]], "relaxed_in": "r²SCAN", "starting_structure": "a calculated one from the Alexandria database"}, "ground_state": {"method": "r²SCAN", "program": "dft", "energy_above_hull_meV_per_atom": 89}, "notes_on_the_results": {"notes": ["By their coarse meshes of k-points, the list's energies can be several meV off.", "The magnetic order is undecided, since the lowest states are too close to rank with confidence. One of them has opposed spins and no net moment, and the values are for another. Spins are opposed in all of the Ti1–Ti3 pairs at 3.14 Å and in none of the Ti2–Ti3 pairs at 3.24 Å. The pairs that Te or S bridges at over 140° are Ti–S–Ti at 4.86 Å (180°) and 4.89 Å (177°), all opposed; and Ti–Te–Ti at 5.94 Å (177°) and 6.02 Å (175°), all opposed.", "This is the lowest state found from 45 collinear starts. The list's distances and energies, per Ti, are from rougher runs with fewer k-points, on the structure relaxed from parallel spins. Some spins of a parallel start turned over by themselves, so there is no relaxed parallel state to compare with. The list leaves out further states, from +1.6 up."]}}